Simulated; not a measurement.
{"formula": "USe2Br2", "space_group": "C2/m", "property": "magnetic ground state among collinear orders", "method": {"name": "r²SCAN+rVV10", "program": "dft", "known_error": "On compounds of Ce, Yb and the actinides in our tests, it told rightly whether a magnet has a net moment or is an antiferromagnet in 29 of 41, and gave moments to 30 of 43 that have no magnetic order. Its competing phases and elements may have used any of our builds. Put on one zero, their energies agreed within 0.13 meV per atom in nine of ten, but about one magnetic run in fifty ended in another state."}, "notes": ["The moments are spins alone, and a site's is that within a sphere whose radius is about 0.4 of its atom's shortest bond.", "The values with spin–orbit coupling rest on a further run, with no atom moved and the spins started along c. All the others leave it out. A small change in an actinide's spin doesn't show that the coupling matters little.", "A partly filled 5f shell has several states in r²SCAN, and a calculation can end in one that is up to 0.1 eV per atom above the lowest, with another gap and another ranking of the magnetic orders.", "The moments on uranium are the spins alone, without the orbital moment, which opposes the spin and is usually as large or larger. The real moments on uranium, and their order, may be quite different, or they may vanish.", "r²SCAN puts the filled 5f levels of uranium too high and the empty ones too low, so the real gap may be much wider than r²SCAN's, as it was by 1.5 to 2 eV in our tests of three dioxides."], "caution": "Some of these results are doubtful; see the notes after them.", "values": {"magnetic_order": "antiferromagnetic", "kind_of_order_is_decided_in_this_method": true, "net_moment_μB_per_formula_unit": 0.0, "site_moments_μB": {"U": [2.02, -2.02]}, "with_spin_orbit": {"sizes_of_spin_moments_μB": {"U": 1.88}}, "without_it_on_the_same_k_points": {"sizes_of_spin_moments_μB": {"U": 2.02}}, "list_of_orders": [{"order": "the ground state's order (spins opposed in all of the U–U pairs at 3.84 Å, none at 4.49 Å and none at 7.10 Å)", "energy_meV_per_magnetic_atom": -2.8}, {"order": "spins opposed in all of the U–U pairs at 3.84 Å, none at 4.49 Å and all at 7.10 Å", "energy_meV_per_magnetic_atom": -2.5}, {"order": "spins opposed in all of the U–U pairs at 3.84 Å, half at 4.49 Å and none at 7.10 Å", "energy_meV_per_magnetic_atom": -1.7}, {"order": "spins opposed in all of the U–U pairs at 3.84 Å, half at 4.49 Å and all at 7.10 Å", "energy_meV_per_magnetic_atom": -1.6}, {"order": "parallel spins", "energy_meV_per_magnetic_atom": 0}]}, "structure": {"cell": {"a": 7.074, "b": 13.21, "c": 7.099, "beta": 111.72}, "sites": [["U", "4g", 0, 0.1453, 0], ["Se", "4i", 0.1359, 0, 0.3333], ["Se", "4i", 0.3338, 0, 0.1334], ["Br", "8j", 0.2689, 0.295, 0.2516]], "relaxed_in": "r²SCAN+rVV10", "starting_structure": "a calculated one from the Alexandria database"}, "ground_state": {"method": "r²SCAN+rVV10", "program": "dft", "energy_above_hull_meV_per_atom": 0}, "notes_on_the_results": {"notes": ["By their coarse meshes of k-points, the list's energies can be several meV off.", "Spins are opposed in all of the U–U pairs at 3.84 Å and in none at 4.49 Å. The spins form alternating (120) layers, 2.3 Å apart.", "This is the lowest state found from 18 collinear starts. The list's distances and energies, per U, are from rougher runs with fewer k-points, on the structure relaxed from parallel spins. With the two compared states relaxed and with the full k-points, this state lies 2.8 meV per U below parallel spins. The list leaves out further states, from −1.0 up."]}}